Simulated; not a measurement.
{"formula": "Ga3AlN4", "space_group": "P-43m", "property": "Seebeck coefficient against doping and temperature", "of": {"carriers": "electrons"}, "method": {"name": "Boltzmann equation at a constant relaxation time, on r²SCAN's bands with spin–orbit coupling", "program": "The DFT code and BoltzTraP2 26.3.1"}, "notes": ["BoltzTraP2 interpolated the bands from 171 k-points that symmetry leaves distinct, and misses further points near the edges by about 1 meV.", "Each mass is that of one parabolic band with as many electrons and the same conductivity or Seebeck coefficient.", "While one sign of carrier conducts, the coefficient depends on how the relaxation time changes with energy, and not on its length. The second set of values has scattering in proportion to the density of states, which in doped crystals missed measurements by more, nearly always falling short, and sometimes had the wrong sign.", "The highest power factor is sought among the dopings of 10¹⁷ to 10²¹ per cm³ that give the coefficient the carriers' own sign, and leave the Fermi level within 0.5 eV of the gap.", "Doping only moves the Fermi level in the static crystal's bands, which is crude at 10²¹ per cm³. Phonon drag and polarons are left out, and whether the crystal can be so doped or so heated isn't calculated.", "The remaining notes are on the crystal's structure and ground state.", "The gap in r²SCAN is typically 20 to 30% too narrow, by our tests."], "caution": "Some of these results are doubtful; see the notes after them.", "values": {"net_doping_per_cm3": [1e+18, 1e+19, 1e+20, 1e+21], "seebeck_coefficient_microvolt_per_K": {"300 K": [-302, -128, -34, null], "600 K": [-393, -204, -67, null], "900 K": [-448, -254, -97, null]}, "seebeck_coefficient_with_scattering_by_density_of_states_microvolt_per_K": {"300 K": [-253, -90, -16, null], "600 K": [-341, -156, -35, null], "900 K": [-393, -202, -55, null]}, "conductivity_over_relaxation_time_1e18_per_ohm_m_s": {"300 K": [0.12, 1.2, 10, null], "600 K": [0.12, 1.1, 9.9, null], "900 K": [0.11, 1.1, 9.7, null]}, "fermi_level_above_the_conduction_band_bottom_eV": {"300 K": [-0.02, 0.06, 0.31, null], "600 K": [-0.1, 0.03, 0.31, null], "900 K": [-0.21, -0.02, 0.29, null]}, "conductivity_mass_in_electron_masses": {"300 K": [0.23, 0.24, 0.28, null], "600 K": [0.24, 0.25, 0.28, null], "900 K": [0.26, 0.26, 0.29, null]}, "seebeck_mass_in_electron_masses": {"300 K": [0.22, 0.23, 0.24, null], "600 K": [0.23, 0.23, 0.25, null], "900 K": [0.23, 0.23, 0.25, null]}, "highest_power_factor_over_relaxation_time_1e10_W_per_m_K2_s": {"300 K": 1.9, "600 K": 5.3, "900 K": 9.5}, "doping_at_that_power_factor_per_cm3": {"300 K": 1e+19, "600 K": 3e+19, "900 K": 5e+19}, "seebeck_coefficient_at_that_power_factor_microvolt_per_K": {"300 K": -130, "600 K": -136, "900 K": -134}, "gap_of_these_bands_eV": 2.81}, "structure": {"cell": {"a": 4.466}, "sites": [["Ga", "3c", 0, 0.5, 0.5], ["Al", "1a", 0, 0, 0], ["N", "4e", 0.2447, 0.2447, 0.2447]], "relaxed_in": "r²SCAN", "starting_structure": "a calculated one from the Open Quantum Materials Database"}, "ground_state": {"method": "r²SCAN", "program": "dft", "energy_above_hull_meV_per_atom": 12, "magnetic_order": "none"}, "notes_on_the_results": {"notes": ["The bands have a gap of 2.81 eV, against a gap of 2.82 eV without spin–orbit coupling.", "Within 0.3 eV of their bottom, the conduction bands have minima at Γ (one valley).", "A null Seebeck coefficient at one doping is where the Fermi level would lie over 0.5 eV beyond the gap, which wasn't calculated.", "The remaining notes are on the crystal's structure and ground state.", "Another structure of this formula, one from the Materials Project in space group Pm, lies 8 meV per atom below the crystal."], "on_the_method": {"known_error": "In our only tests with gaps over 1 eV in r²SCAN, on three oxides and TiCoSb, whose gaps reach 2.2 eV, it fell short of all 14 measured coefficients, typically by a third."}}, "run_times": {"this_property": ["r²SCAN+SOC single point with band energies (8 atoms, 5×5×5 k-mesh, bands at 28 k-points): 12 s on 4 vCPUs (AMD EPYC).", "r²SCAN+SOC single point with band energies, 2 runs (8 atoms, 5×5×5 k-mesh): 10 s (bands at 71 k-points) and 11 s (bands at 96 k-points) on 16 vCPUs (AMD EPYC).", "BoltzTraP2, band interpolation and Boltzmann transport (8 atoms, 22 bands, 171 irreducible k-points): 8 s on 4 vCPUs (AMD EPYC).", "BoltzTraP2, band interpolation and search for valleys (8 atoms, 22 bands, 171 irreducible k-points): 3 s on 4 vCPUs (AMD EPYC).", "Together these used 7.1 vCPU-minutes."]}}